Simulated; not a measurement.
{"formula": "Zn4OF6", "space_group": "P6_3mc", "property": "orbital make-up of the electronic states", "method": {"name": "r²SCAN, with Löwdin's projections of the states", "program": "our DFT code", "known_error": "In our tests on 61 crystals, our DFT code and VASP agreed within 0.05 eV on a centre and 1 point on a share nine times in ten, but another choice of orbitals often changes a share by 10 to 60% of itself, and typically moves a centre by 0.1 eV, or by 0.3 for an early metal's d and 0.7 for a metal's p."}, "notes": ["Our DFT code projects the states on free atoms' orbitals, made orthogonal by Löwdin's method, and our own script averages over energy, so counts and shares are approximate.", "A shell's centre is the mean energy of the middle 80% of its filled states, over all its element's atoms, and its marks are the means around their 10% and 90% points. Its count includes its share of the bonds, so a formally empty shell has one too.", "What a shell has below the lowest energy that is counted, as in the 2s bands of N, O and F, is left out, so its count can be short.", "In our tests against measurement (in arXiv:1505.05245 and arXiv:2007.11150), r²SCAN put the d states of Zn and Cd 1.6 to 3.2 eV too high.", "Energies are from the valence-band top, and states are counted down to −12 eV, or −17 for Zn 3d. A shell may have gaps between its marks, so its centre is a mean and needn't be a level. Weight in a distant band can pull a mark far out, and the centre too.", "The shares of the highest filled and the lowest empty state are means over any states that are degenerate with them. Those within 0.3 eV can differ, since a flatter band nearby can outweigh that state.", "The remaining notes are on the crystal's structure and ground state.", "The gap of a halide in r²SCAN is typically 25 to 35% too narrow, by our tests."], "caution": "Some of these results are doubtful; see the notes after them.", "values": {"filled_shells": {"Zn 3d": {"electrons_per_atom": 9.9, "centre_eV": -4.0, "lower_mark_eV": -5.4, "upper_mark_eV": -2.1}, "O 2p": {"electrons_per_atom": 5.3, "centre_eV": -2.02, "lower_mark_eV": -5.7, "upper_mark_eV": -0.2}, "F 2p": {"electrons_per_atom": 5.8, "centre_eV": -3.52, "lower_mark_eV": -5.7, "upper_mark_eV": -1.7}}, "shares_within_0.3_eV_of_the_valence_band_top_percent": {"O 2p": 51, "F 2p": 24, "Zn 3d": 20, "the rest": 4}, "shares_within_0.3_eV_of_the_conduction_band_bottom_percent": {"F 2p": 2, "Zn 3d": 1, "O 2p": 1, "the rest": 96}, "shares_of_the_highest_filled_state_percent": {"O 2p": 53, "F 2p": 25, "Zn 3d": 20, "the rest": 3}, "shares_of_the_lowest_empty_state_percent": {"Zn 3d": 1, "the rest": 99}}, "structure": {"cell": {"a": 7.05, "c": 5.285}, "sites": [["Zn", "2b", "1/3", "2/3", 0], ["Zn", "6c", 0.1838, 0.8162, 0.479], ["O", "2b", "1/3", "2/3", 0.3518], ["F", "6c", 0.1269, 0.8731, 0.0888], ["F", "6c", 0.4586, 0.5414, 0.7628]], "relaxed_in": "r²SCAN", "starting_structure": "a guess, made by putting other elements into another crystal's structure, and relaxing or resizing it with learned potentials"}, "ground_state": {"method": "r²SCAN", "program": "our DFT code", "energy_above_hull_meV_per_atom": 94, "magnetic_order": "none"}, "notes_on_the_results": {"notes": ["The rest of the states lies in shells that aren't named, such as most elements' outer s, or in no orbital, as between the atoms. At the conduction-band bottom it is so large that the named shells are a poor description. Most metals' empty p shells aren't projected on, so their neighbours' counts and shares take in part of that weight.", "The remaining notes are on the crystal's structure and ground state.", "Another structure of this formula, one built by analogy with a form of Cd₄OF₆, in space group P4_2/nmc, lies 53 meV per atom below the crystal."]}, "run_times": {"this_property": ["Our DFT code, r²SCAN single point with density of states (22 atoms, 80 k-points, 891-point k-mesh for the density of states): 27 s on 16 vCPUs (AMD EPYC)."]}}